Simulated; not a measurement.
{"formula": "RhIn0.5Mn0.5", "space_group": "Pm-3m", "property": "random alloy", "of": {"alloy": "RhIn1-xMnx", "x": 0.5}, "method": {"name": "r²SCAN on a special quasirandom cell of 64 atoms, at 0 K and without the entropy of mixing", "program": "The DFT code, and icet 4.0 for the arrangement", "known_error": "We have no test on such alloys, and in our tests on eight alloys of two metals, the mixing energy missed the measured or fitted one by 17 meV per atom on average, and by 48 in Cu–Au."}, "notes": ["The cell's spins were started in the antiferromagnetic order that was found for MnRh. No other start was tried, so a lower state may exist, and a real alloy's spins may be disordered. The mixing energy is taken from each end member's own lowest state, which for RhIn has no moments.", "In our tests on metals, r²SCAN made strong magnets' moments 14% too large on average, and gave moments to many that have no magnetic order, which can also shift a mixing energy.", "Spin–orbit coupling is left out, though it is strong on Rh, and can change or remove the moments, and with them the order and any gap.", "The distances are means over each shared site's 8 nearest atoms."], "structure": {"cell": {"a": 3.127}, "sites": [["Rh", "1a", 0, 0, 0], [{"In": 0.5, "Mn": 0.5}, "1b", 0.5, 0.5, 0.5]], "relaxed_in": "r²SCAN", "starting_structure": "one between the relaxed RhIn and MnRh, both begun in the structure of RhIn, which is a measured one from the Crystallography Open Database"}, "values": {"mixing_energy_meV_per_atom": -25.5, "interaction_parameter_eV_per_shared_site": -0.204, "formation_energy_eV_per_atom": -0.493, "net_spin_moment_μB_per_atom": 0.0, "mean_sizes_of_spin_moments_in_atomic_spheres_μB": {"Rh": 0.1, "Mn": 4.03}, "density_g_per_cm3": 10.2, "volume_Å3_per_atom": 15.29, "volume_above_vegards_law_percent": 0.7, "mean_nearest_neighbour_distances_Å": {"Rh–In": 2.73, "Rh–Mn": 2.69}}, "ground_state": {"method": "r²SCAN", "program": "dft", "energy_above_hull_meV_per_atom": 32}, "notes_on_the_results": {"notes": ["Among measured and predicted phases the hull is of Rh2MnIn (Fm-3m), and lies 58 meV per atom below the end members in this structure, from which the mixing energy is taken.", "The mixing energy takes the end members on their usual meshes, and would be −25.1 meV per atom with them on the cell's own k-points. In our tests on small cells of metals, the k-points left errors of up to 4 meV per atom in the mixing energy.", "The structure is the supercell's average, in RhIn's symmetry, and the atoms lie up to 0.10 Å from its sites. A learned potential took the relaxation's first steps, and DFT finished it.", "The formation energy is relative to fcc Rh, antiferromagnetic δ-Mn (lower in r²SCAN than its usual form) and tetragonal In.", "The crystal lies 32 meV per atom above another structure of this formula, one from the Materials Project in space group Fm-3m. That structure has a formation energy of −0.525 eV per atom and 15.3 Å³ per atom, and is listed with 4 atoms in its primitive cell. On its own mesh of k-points, that structure's gap is zero in r²SCAN."]}, "run_times": {"this_property": ["r²SCAN single point, 14 runs: from 2 s (2 atoms, 256 k-points, spin-polarised) to 2.2 min (8 atoms, 800 k-points, spin-polarised) on 4 vCPUs, summing to 4.0 min.", "r²SCAN single point (8 atoms, 2,048 k-points, spin-polarised): 23 s on 16 vCPUs (AMD EPYC).", "r²SCAN single point (64 atoms, 100 k-points, spin-polarised): 41 min on 32 vCPUs (AMD EPYC).", "r²SCAN relaxation, 8 runs: from 11 s (2 atoms, 6,912 k-points, 4 steps) to 36 s (2 atoms, 8,788 k-points, spin-polarised, 3 steps) on 4 vCPUs, summing to 3.2 min.", "r²SCAN relaxation, 4 runs (spin-polarised): from 22 s (8 atoms, 392 k-points, 4 steps) to 1.8 h (64 atoms, 48 k-points, 5 steps) on 16 vCPUs (AMD EPYC), summing to 1.8 h.", "r²SCAN single point with band energies (2 atoms, 1,372 k-points, bands at 231 k-points): 3 s on 4 vCPUs (AMD EPYC).", "r²SCAN single point with band energies (8 atoms, 2,048 k-points, bands at 213 k-points, spin-polarised): 33 s on 16 vCPUs (AMD EPYC).", "The learned potential PET-OMat, first guess at the structure, which DFT may not use (2 atoms): 6 s on 4 vCPUs (AMD EPYC).", "The learned potential PET-OMat, relaxations of the shaken end members, with the choice of their supercell (64 atoms): 14 s on 4 vCPUs (AMD EPYC).", "icet and the learned potential PET-OMat, search for a special quasirandom structure, and its relaxation to start DFT from (64 atoms): 22 s on 4 vCPUs (AMD EPYC).", "Together these used 52 vCPU-hours.", "Its runs, timed or not, include those on its pure end members."]}}